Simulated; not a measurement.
{"formula": "RbK3Au2As2", "space_group": "Pm", "property": "phonon spectrum", "method": {"name": "harmonic phonons by finite displacements in r²SCAN+rVV10", "program": "The DFT code for the forces and phonopy 4.13 for the interpolation, with our own scripts for the force constants and sums", "known_error": "In our tests of r²SCAN on insulators without moments, the highest optical frequency at Γ, without any longitudinal shift, was typically 1.3% from the measured one (91 crystals) and the entropy at 298 K 1.2% (62), with nine in ten within about 6 and 4%, but one soft polar mode was 30% too low."}, "notes": ["The force constants are from frozen waves at 8 distinct wavevectors, on a superlattice that is at least 12 Å across.", "The LO–TO splitting is from Born charges and ε∞ found by perturbation theory with r²SCAN.", "The optical frequencies at Γ are without the shift of the longitudinal modes.", "The sums over the modes are given whether or not the crystal survives to each temperature, and leave out anharmonicity and thermal expansion.", "An instability between the calculated wavevectors could be missed, as could a weak one to a uniform strain.", "The Debye temperature is that of a Debye spectrum with the same mean frequency, and can lie far from the usual one, which rests on the sound waves.", "Wavevectors q are in the reciprocal axes of the conventional cell.", "The values leave out spin–orbit coupling.", "The remaining notes are on the crystal's structure and ground state.", "The gap in r²SCAN+rVV10 is typically 20 to 30% too narrow, by our tests."], "caution": "Some of these results are doubtful; see the notes after them.", "values": {"has_imaginary_modes": false, "highest_frequency_cm-1": 228, "optical_frequencies_at_gamma_cm-1": [45, 58, 58, 64, 66, 69, 80, 80, 88, 94, 98, 111, 115, 121, 129, 140, 146, 161, 181, 202, 214], "highest_longitudinal_frequency_at_gamma_cm-1": 228, "frequencies_at_zone_boundary_cm-1": {"q = (1/2, 0, 1/2)": [29, 31, 44, 45, 49, 51, 61, 65, 71, 79, 82, 91, 94, 107, 115, 118, 124, 126, 140, 153, 160, 183, 201, 212], "q = (0, 1/2, 0)": [30, 32, 45, 45, 51, 51, 57, 59, 67, 73, 82, 89, 99, 106, 108, 112, 119, 132, 141, 146, 176, 178, 211, 213], "q = (0, 0, 1/2)": [33, 35, 44, 47, 56, 63, 64, 68, 71, 76, 84, 87, 99, 101, 104, 109, 117, 119, 148, 156, 159, 185, 202, 222], "q = (1/2, 0, 0)": [33, 37, 43, 49, 56, 62, 64, 68, 71, 76, 85, 91, 95, 102, 104, 111, 113, 126, 144, 153, 159, 184, 201, 221], "q = (0, 1/2, 1/2)": [36, 37, 43, 43, 50, 52, 66, 73, 74, 80, 83, 85, 86, 94, 107, 108, 120, 124, 151, 151, 174, 175, 205, 208], "q = (1/2, 1/2, 0)": [37, 38, 42, 43, 52, 53, 63, 67, 76, 84, 85, 85, 91, 94, 99, 104, 123, 127, 150, 151, 174, 176, 205, 208], "q = (1/2, 1/2, 1/2)": [44, 46, 49, 50, 53, 53, 60, 62, 70, 71, 85, 85, 92, 97, 112, 121, 122, 126, 141, 143, 172, 174, 208, 211]}, "dispersion_cm-1": {"(ζ, 0, 0)": {"ζ = 0": [0, 0, 0, 45, 58, 58, 65, 66, 70, 81, 82, 88, 97, 105, 112, 116, 121, 130, 141, 151, 161, 181, 202, 224], "ζ = 1/8*": [11, 13, 18, 45, 58, 60, 64, 65, 72, 78, 82, 91, 97, 103, 112, 116, 120, 129, 141, 151, 161, 182, 202, 223], "ζ = 1/4*": [21, 25, 34, 44, 58, 62, 63, 64, 75, 76, 82, 96, 96, 98, 109, 113, 118, 129, 142, 152, 160, 183, 202, 222], "ζ = 3/8*": [29, 34, 43, 46, 57, 62, 63, 66, 72, 76, 84, 94, 95, 102, 104, 112, 115, 128, 143, 153, 159, 184, 201, 221], "ζ = 1/2": [33, 37, 43, 49, 56, 62, 64, 68, 71, 76, 85, 91, 95, 102, 104, 111, 113, 126, 144, 153, 159, 184, 201, 221]}, "(0, ζ, 0)": {"ζ = 0": [0, 0, 0, 45, 58, 60, 64, 69, 69, 80, 87, 89, 94, 97, 111, 115, 121, 129, 140, 146, 161, 197, 202, 214], "ζ = 1/8*": [8, 13, 16, 45, 58, 59, 63, 67, 69, 79, 86, 88, 94, 99, 112, 115, 121, 129, 140, 146, 162, 194, 204, 214], "ζ = 1/4*": [16, 26, 31, 42, 56, 58, 61, 64, 67, 77, 84, 88, 94, 102, 112, 115, 120, 130, 140, 146, 165, 189, 207, 214], "ζ = 3/8*": [23, 36, 37, 43, 51, 56, 58, 60, 67, 75, 83, 88, 96, 105, 110, 114, 119, 132, 141, 146, 170, 183, 210, 214], "ζ = 1/2": [30, 32, 45, 45, 51, 51, 57, 59, 67, 73, 82, 89, 99, 106, 108, 112, 119, 132, 141, 146, 176, 178, 211, 213]}, "(0, 0, ζ)": {"ζ = 0": [0, 0, 0, 45, 58, 58, 65, 66, 72, 80, 81, 88, 97, 101, 115, 118, 121, 129, 141, 151, 161, 181, 202, 225], "ζ = 1/8*": [11, 12, 18, 45, 58, 60, 65, 65, 72, 79, 81, 90, 96, 101, 112, 118, 120, 128, 141, 152, 161, 182, 202, 225], "ζ = 1/4*": [22, 22, 34, 45, 58, 63, 64, 64, 74, 76, 81, 94, 94, 100, 107, 116, 119, 125, 143, 155, 160, 183, 202, 223], "ζ = 3/8*": [30, 32, 44, 44, 56, 63, 64, 66, 72, 76, 81, 91, 97, 99, 104, 112, 118, 121, 146, 156, 159, 184, 202, 222], "ζ = 1/2": [33, 35, 44, 47, 56, 63, 64, 68, 71, 76, 84, 87, 99, 101, 104, 109, 117, 119, 148, 156, 159, 185, 202, 222]}}, "density_of_states": {"bin_width_cm-1": 20, "percent_of_modes": [1, 7, 17, 16, 14, 14, 6, 9, 5, 3, 8, 1]}, "mean_frequency_cm-1": 101, "mean_frequency_by_element_cm-1": {"Rb": 78, "K": 104, "Au": 69, "As": 141}, "debye_temperature_of_the_mean_frequency_K": 194, "widest_gap_cm-1": 8, "branch_groups": [{"branches": 18, "range_cm-1": [0, 132], "kinetic_energy_percent": {"K": 42, "Au": 29, "Rb": 16, "As": 13}}, {"branches": 6, "range_cm-1": [140, 228], "kinetic_energy_percent": {"As": 61, "K": 25, "Au": 13}}], "zero_point_energy_meV_per_atom": 18.8, "vibrational_free_energy_meV_per_atom": {"50 K": 17, "100 K": 9, "200 K": -22, "298 K": -65, "600 K": -242, "1000 K": -535}, "vibrational_entropy_J_per_K_mol_atoms": {"50 K": 9.6, "100 K": 21.7, "200 K": 37.1, "298 K": 46.7, "600 K": 63.9, "1000 K": 76.6}, "isochoric_heat_capacity_J_per_K_mol_atoms": {"50 K": 13.7, "100 K": 20.5, "200 K": 23.6, "298 K": 24.3, "600 K": 24.8, "1000 K": 24.9}, "isochoric_specific_heat_at_298_K_J_per_g_K": 0.261, "mean_on_site_force_constant_N_per_m": {"Rb": 34, "K": 27, "Au": 86, "As": 103}, "rms_displacement_along_one_axis_at_298_K_Å": null, "rms_displacement_along_one_axis_at_0_K_Å": null, "rms_displacement_by_axis_at_298_K_Å": null}, "structure": {"cell": {"a": 6.196, "b": 6.202, "c": 6.364, "beta": 105.41}, "sites": [["Rb", "1a", 0, 0, 0], ["K", "1a", 0.347, 0, 0.662], ["K", "1b", 0.0559, 0.5, 0.3457], ["K", "1b", 0.7079, 0.5, 0.6842], ["Au", "2c", 0.5312, 0.2513, 0.1737], ["As", "1a", 0.7772, 0, 0.4399], ["As", "1b", 0.2767, 0.5, 0.9102]], "relaxed_in": "r²SCAN+rVV10", "starting_structure": "a calculated one from the Open Quantum Materials Database"}, "ground_state": {"method": "r²SCAN+rVV10", "program": "dft", "energy_above_hull_meV_per_atom": 4, "magnetic_order": "none"}, "notes_on_the_results": {"notes": ["No mode is imaginary at the wavevectors that were calculated. Between them the interpolation dips to 4i cm⁻¹ in a few modes, which is probably its own error.", "The zone's boundary is listed only where a wave doubles the cell. The softest mode there has 66% of its kinetic energy on Au and 25% on As, and moves the atoms mostly along b.", "The displacements are unsettled and may be far off, and the sums at 50 to 200 K are less sure than the rest, since they rest on the longest waves, which the interpolation makes too soft.", "The dispersion's lines are in the reciprocal axes of the conventional cell, and run from Γ up to the wave that doubles the primitive cell. A point with * is interpolated, which is least sure for the lowest branches, and can make a real mode imaginary. At ζ = 0 the longitudinal modes have their shift for that direction. Here the interpolation may well make the lowest modes too soft."]}, "run_times": {"this_property": ["r²SCAN+rVV10 single point (8 atoms, 128 k-points): 41 s on 4 vCPUs (Intel Xeon).", "r²SCAN+rVV10 single point, 123 runs: from 5 s (8 atoms, 128 k-points) to 41 s (16 atoms, 64 k-points) on 16 vCPUs, summing to 39 min.", "r²SCAN DFPT permittivity and Born charges with their ground state (8 atoms, 96 k-points, further k-points of its own for the field's response): 39 s on 16 vCPUs (Intel Xeon).", "phonopy, phonon spectrum and thermal properties from given force constants (8 atoms): 3 s on 4 vCPUs (AMD EPYC).", "phonopy, phonon density of states from given force constants (8 atoms): 2 s on 4 vCPUs (AMD EPYC).", "phonopy, phonon dispersion from given force constants (8 atoms): 2 s on 4 vCPUs (AMD EPYC).", "Together these used 11 vCPU-hours."]}}